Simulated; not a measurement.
{"step": "Zr(C2H5)Cl3* → Zr(C2H4)Cl3* + H*", "face": "D0₂₃-ZrAl₃(110)", "about": "Part of a network of reactions for the thermal atomic layer deposition of ZrAl3 on itself. The slab was cut from the crystal at rev-vdW-DF2's lattice (a = 4.007, c = 17.296 Å), and is 8.6 Å thick, with its lowest 57% of atoms held and Al outermost. In rev-vdW-DF2 it had the lowest surface energy of 26 endings of 5 low-index faces that aren't polar, each in its smallest cell, at chemical potentials midway between those of the film's equilibria with its two neighbouring solids. In rev-vdW-DF2's tests of this slab with Cl, CO and an adatom, a finer k-mesh than the energies' moved an energy of adsorption by up to 0.03 eV (1.9%), a wider cell (where the site was the same) by 0.01 eV (0.7%), and more held layers by 0.05 eV (3.6%), where the percentages are of those energies' mean size. The film is taken to be this form of the crystal, though it may grow in another, or be amorphous.", "method": "Plane-wave PAW DFT in our DFT code. rev-vdW-DF2 made the structures and vibrations, from starts that learned potentials proposed, and r²SCAN+rVV10, optB88-vdW and RPBE are single points on those structures. optB88-vdW is close kin to rev-vdW-DF2, so their agreement shows little, and RPBE has no dispersion, so it binds large fragments too weakly. A star marks what is adsorbed. Each fragment is alone in its cell on a clean face, where a film that grows is crowded and rough. Energies are electronic, with no zero-point energy unless they say so. The slab is Al66Zr18, with its lowest 48 atoms held, in a cell of 1.47 nm² by 27.5 Å, with a dipole correction. Its k-mesh is 2×2 shifted for structures and 3×3 shifted for energies, which are extrapolated from a Gaussian smearing of 0.2 eV. Each energy had a search for lower electronic states. rev-vdW-DF2's also tested for a magnet, and the other methods have spin only where it found one. Wavenumbers are with the slab held still, so by the reduced mass the stretch of a bond to one of its atoms is too low, by up to about half where that atom is much the lighter. Reactants and products are each at their lowest found, and apart, from runs that aren't among those timed here. Atoms count as bonded within 1.22 times the sum of their covalent radii plus 0.1 Å, and hollows of different stacking aren't told apart.", "search": "The learned potential PET-MAD began 18 scans and 40 guesses with the bonds half made, and refined the lowest, which it also tried at 24 other places. Another learned potential climbed from 32 copies of the lowest tops. DFT tried 3 of the lowest paths, and a lower one may exist. Moves between sites and conformers are taken to be faster than the step. One calculator jumped between all these structures, which is the likely cause of any warning on its trajectory's energy.", "known_errors": ["Against 15 barriers of small molecules on Ru, Rh, Ir and NiAl, derived from measurements (three are those of functionals that match molecular beams, one of them RPBE), the mean absolute error was 0.41 eV (46% of the mean size) in rev-vdW-DF2, 0.50 (55%) in r²SCAN+rVV10, 0.35 (39%) in optB88-vdW and 0.16 (18%) in RPBE. On average rev-vdW-DF2 put the 7 from the gas 0.56 eV (77%) too low, the 5 splittings on the surface 0.29 eV (31%) too low and the 3 recombinations 0.28 eV (22%) too high. In rev-vdW-DF2, 29 differences between them of over 0.2 eV (0.87 on average) were 58% off, and 86% had the right sign. So rev-vdW-DF2 missed our pass mark (0.2 eV and 25%, with differences under 50% off and 85% right in sign). RPBE met it. Trends between faces are barely tested. No measured case had a halogen, a precursor or a large ligand, or was on Mo or a silicide.", "In all 26 whole reactions that were checked against tabulated enthalpies (of metal halides, carbonyls and RuO₄), all four methods put the way from the gaseous precursor to the film too far uphill, by a mean 1.6 to 1.9 eV a molecule (47% to 57% of the mean size). Their spread doesn't show this error, and how it's shared among the steps is unknown.", "A random 162 steps were searched again on PET-MAD alone, about three times as hard and from another seed. In rev-vdW-DF2 its top was over 0.1 eV lower (about 14% of a typical barrier) in 24, and that much higher in 11. Only 10 of the lower ones were converged saddles that lead to the products, and those were at most 0.5 eV lower.", "As a test of the program alone, VASP made r²SCAN+rVV10 single points on the same structures for 1099 steps of smaller fragments without spin. Its barriers differed from our DFT code's by a mean 0.004 eV (0.6% of their mean size), and by at most 0.03."], "outcome": "The top is a saddle that was converged on DFT's forces, with a negative curvature along its mode. DFT relaxations from its two sides gave the structures before and after it. Those could stop at 0.05 eV/Å, so either may be a shelf and no true minimum.", "top_above_the_reactants_eV": {"rev-vdW-DF2": 0.68, "r²SCAN+rVV10": 0.68, "optB88-vdW": 0.68, "RPBE": 0.61, "range": "0.07 eV, 11% of their mean size (0.00 eV without RPBE)"}, "reaction_energy_eV": {"rev-vdW-DF2": -0.02, "r²SCAN+rVV10": -0.03, "optB88-vdW": -0.04, "RPBE": 0.05, "range": "0.09 eV, of values near zero (0.02 eV without RPBE)", "signs": "differ, but only by RPBE's"}, "rates": {"about": "By transition-state theory, at kT/h over the highest in free energy of the top and the two sides, with no tunnelling, diffusion or count of equivalent paths. Where two fragments meet, a constant is per site, and is to be multiplied by both coverages. The adsorbate's atoms vibrate harmonically on a rigid slab, with imaginary modes and those under 50 cm⁻¹ raised to that, which understates the entropy of what is loosely bound.", "°C": [200, 300, 400], "forward": {"rev-vdW-DF2_zero_point_change_to_the_top_eV": -0.12, "rev-vdW-DF2_prefactor_over_the_top_at_300_°C_per_s": "7.7e+12", "log10_rate_constant_per_s": {"rev-vdW-DF2": [6.9, 8.0, 8.8], "r²SCAN+rVV10": [6.9, 8.0, 8.7], "optB88-vdW": [6.9, 8.0, 8.8], "RPBE": [7.6, 8.6, 9.3], "range": [0.7, 0.6, 0.6], "range_without_RPBE": [0.0, 0.0, 0.1]}}, "backward": {"rev-vdW-DF2_zero_point_change_to_the_top_eV": 0.04, "rev-vdW-DF2_prefactor_over_the_top_at_300_°C_per_s": "3.4e+13", "log10_rate_constant_per_s": {"rev-vdW-DF2": [5.5, 7.0, 8.0], "r²SCAN+rVV10": [5.5, 6.9, 8.0], "optB88-vdW": [5.4, 6.9, 7.9], "RPBE": [7.0, 8.2, 9.1], "range": [1.6, 1.3, 1.2], "range_without_RPBE": [0.1, 0.1, 0.1]}}}, "in_rev-vdW-DF2": {"apart": {"Zr(C2H5)Cl3*": "Zr to 4 Al and 1 Zr; C to 1 Al; Cl to 1 Al (×3)", "Zr(C2H4)Cl3*": "Zr to 4 Al and 1 Zr; C to 1 Al (×2); Cl to 1 Al (×3)", "H*": "H to 2 Al"}, "along_the_path": {"before": {"eV_against_the_top_on_the_structures_mesh": -0.12, "parting_C5–H7_Å": 1.2, "bonded": "Zr to 4 Al and 1 Zr; Cl to 1 Al (×3)"}, "top": {"eV_against_the_top_on_the_structures_mesh": 0.0, "parting_C5–H7_Å": 1.56, "bonded": "Zr to 4 Al and 1 Zr; H to 1 Al; Cl to 1 Al (×3)"}, "after": {"eV_against_the_top_on_the_structures_mesh": -0.14, "parting_C5–H7_Å": 2.34, "bonded": "Zr to 4 Al and 1 Zr; H to 1 Al; Cl to 1 Al (×3)"}}, "at_the_top": {"bonds_to_the_slab_Å": {"Zr1–Al(s)": [3.01, 3.16, 3.17, 3.21], "Zr1–Zr(s)": [3.11], "H7–Al(s)": [1.95], "Cl9–Al(s)": [2.4], "Cl10–Al(s)": [2.33], "Cl11–Al(s)": [2.38]}, "own_bonds_Å": {"Zr1–C2": 2.44, "Zr1–C5": 2.63, "C2–C5": 1.41, "Zr1–H7": 2.0, "Zr1–Cl9": 2.58, "Zr1–Cl10": 2.6, "Zr1–Cl11": 2.54}, "bader_charge_e": -1.31, "bader_charges_e": {"Zr1": 1.63, "C2": -0.23, "C5": -0.1, "Cl9": -0.78, "Cl10": -0.79, "Cl11": -0.77}, "work_function_eV": {"clean": 4.21, "with_it": 4.13}, "d_band_centre_of_the_bonded_atoms_when_clean_eV": 1.24, "largest_move_of_a_slab_atom_Å": 0.14, "wavenumbers_cm-1": "608i 55 58 71 85 105 115 124 140 154 162 194 224 245 258 273 348 426 470 727 798 835 1047 1107 1209 1225 1403 1432 1486 3015 3055 3092 3146", "structure_Å": "Zr1 0.00 0.00 1.64; C2 -0.88 -0.08 3.91; H3 -0.51 -1.02 4.31; H4 -0.51 0.83 4.39; C5 -2.10 -0.04 3.22; H6 -2.71 0.87 3.25; H7 -1.99 0.15 1.67; H8 -2.68 -0.96 3.10; Cl9 2.46 -0.02 2.41; Cl10 0.08 -2.54 2.21; Cl11 -0.13 2.49 2.16; Zr(s) 0.29 -0.12 -1.46; Al(s) 2.75 -0.58 0.09; Al(s) 0.82 -2.58 0.00; Al(s) -2.33 0.39 -0.23; Al(s) -0.28 2.54 -0.22"}}, "run_times": ["a search for a fragment's poses with the learned potential PET-MAD (95 atoms): 894 s on 16 vCPUs (AMD EPYC).", "a search for a step's saddles with the learned potential PET-MAD (95 atoms): 1,057 s on 16 vCPUs (AMD EPYC).", "rev-vdW-DF2 search for a saddle and its ends in our DFT code, with the learned potential PET-MAD choosing the steps (95 atoms): 732 s on 16 vCPUs (Intel Xeon).", "rev-vdW-DF2 relaxation of a slab in our DFT code (84 atoms): 34 s on 16 vCPUs (Intel Xeon).", "rev-vdW-DF2 single point on a slab in our DFT code, with a search for lower electronic states, 3 runs (84 to 95 atoms): 20 to 343 s each on 16 vCPUs (AMD EPYC).", "r²SCAN+rVV10 single point on a slab in our DFT code, with a search for lower electronic states, 2 runs (84 to 95 atoms): 112 to 154 s each on 16 vCPUs (AMD EPYC).", "optB88-vdW single point on a slab in our DFT code, with a search for lower electronic states, 2 runs (84 to 95 atoms): 60 to 71 s each on 16 vCPUs (AMD EPYC).", "RPBE single point on a slab in our DFT code, with a search for lower electronic states, 2 runs (84 to 95 atoms): 30 to 33 s each on 16 vCPUs (AMD EPYC).", "searches for saddles and their ends with a learned potential, and not DFT (95 atoms): 22 s on one shared H100.", "rev-vdW-DF2 force constants of an adsorbate by finite differences in our DFT code, 2 runs (95 atoms): 410 to 860 s each on 16 vCPUs (AMD EPYC, Intel Xeon)."]}